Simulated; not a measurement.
{"series": "A free film of a compound in the phase antipolar orthorhombic (Pbca) with (100) faces, 5 layers of cations thick, at its crystal's own lattice, bare", "what_changes": "the compound", "about": "These values are gathered from the members' own records, and the series may have further members that aren't given here. A pair of members is compared in the methods that have both. The methods disagree on it if two put it in opposite orders, each by more than any stated margin, and it's otherwise too close to tell if one is within that margin. Signs are counted likewise. A percentage is null where the mean size is within the margin. Agreement between methods doesn't show that they're right.", "quantities": [{"quantity": "the mean surface energy of its two faces, in J/m²", "methods_and_checks": ["Single points, in VASP unless another code is named, on r²SCAN+rVV10 structures that the learned potential PET-MAD searched, at 0 K with static nuclei. One-shot HSE06 is HSE06's energy and levels on r²SCAN+rVV10's orbitals, without self-consistency. r²SCAN+rVV10's bare surface energies, as means over Wulff shapes, against 17 measured on oxides, nearly all by calorimetry on powders: 28% off on average (our mark is 25%), and 7 are too large in size; the changes between them are 79% off (mark 50%), and 37 of 49 go the right way. This missed our marks. The measurements disagree too: monoclinic ZrO2 has 3.45 J/m² by its heat of solution (Radha et al., 2009), and 1.93 by that of adsorbing water (Drazin and Castro, 2015). r²SCAN+rVV10's shifts of the outer atoms, against 18 from diffraction on TiO2, Al2O3, MgO and ZnO: 64% off on average (our mark is 40%), and 12 are too large in size; 16 of 18 have the right sign. This missed our marks. A search with twice the effort, from another seed, found a lower form, by over 0.02 J/m², in 0 of 40 bare films that keep their phase. The largest gain was 0.00 J/m², or 0% of their mean surface energy. The records give the forms so found, but a film with no such start may have missed as much."], "members": [{"member": "HfO2", "note": "A film that we count as having left this phase is 0.49 J/m² lower in r²SCAN+rVV10. Any faces with which it leaves its phase are passed over, so its faces needn't be those that it has at other thicknesses. Its cut leaves two unlike faces.", "r²SCAN+rVV10": 2.454, "r²SCAN": 2.176, "PBEsol": 2.04, "LDA": 2.316, "one-shot HSE06": 2.007, "HSE06": 2.0}, {"member": "ZrO2", "note": "A film that we count as having left this phase is 0.43 J/m² lower in r²SCAN+rVV10. Any faces with which it leaves its phase are passed over, so its faces needn't be those that it has at other thicknesses. Its cut leaves two unlike faces.", "r²SCAN+rVV10": 2.198, "r²SCAN": 1.934, "PBEsol": 1.836, "LDA": 2.118, "one-shot HSE06": 1.815, "HSE06": 1.811}, {"member": "Hf0.5Zr0.5O2", "note": "A film that we count as having left this phase is 0.46 J/m² lower in r²SCAN+rVV10. Any faces with which it leaves its phase are passed over, so its faces needn't be those that it has at other thicknesses. Its cut leaves two unlike faces.", "r²SCAN+rVV10": 2.318, "r²SCAN": 2.061, "PBEsol": 1.925, "LDA": 2.183, "one-shot HSE06": 1.926, "HSE06": 1.92, "PBEsol in Quantum ESPRESSO": 1.927}], "agreement": {"margin": 0.02, "all methods": {"on_each_member's_sign": {"agree": 3, "disagree": 0}, "on_each_pair's_order": {"agree": 3, "disagree": 0}}, "r²SCAN against r²SCAN+rVV10": {"on_each_member's_sign": {"agree": 3, "disagree": 0}, "on_each_pair's_order": {"agree": 3, "disagree": 0}, "mean_difference": -0.266, "mean_absolute_difference_as_percent_of_the_mean_size": 11.5, "mean_absolute_difference_in_changes_between_members_as_percent_of_their_mean_size": 8.2}, "PBEsol against r²SCAN+rVV10": {"on_each_member's_sign": {"agree": 3, "disagree": 0}, "on_each_pair's_order": {"agree": 3, "disagree": 0}, "mean_difference": -0.39, "mean_absolute_difference_as_percent_of_the_mean_size": 16.8, "mean_absolute_difference_in_changes_between_members_as_percent_of_their_mean_size": 20.3}, "LDA against r²SCAN+rVV10": {"on_each_member's_sign": {"agree": 3, "disagree": 0}, "on_each_pair's_order": {"agree": 3, "disagree": 0}, "mean_difference": -0.118, "mean_absolute_difference_as_percent_of_the_mean_size": 5.1, "mean_absolute_difference_in_changes_between_members_as_percent_of_their_mean_size": 22.7}, "one-shot HSE06 against r²SCAN+rVV10": {"on_each_member's_sign": {"agree": 3, "disagree": 0}, "on_each_pair's_order": {"agree": 3, "disagree": 0}, "mean_difference": -0.407, "mean_absolute_difference_as_percent_of_the_mean_size": 17.5, "mean_absolute_difference_in_changes_between_members_as_percent_of_their_mean_size": 25.0}, "HSE06 against r²SCAN+rVV10": {"on_each_member's_sign": {"agree": 3, "disagree": 0}, "on_each_pair's_order": {"agree": 3, "disagree": 0}, "mean_difference": -0.413, "mean_absolute_difference_as_percent_of_the_mean_size": 17.8, "mean_absolute_difference_in_changes_between_members_as_percent_of_their_mean_size": 26.2}}}, {"quantity": "the film's energy over the compound's usual crystal, in meV per cation", "methods_and_checks": ["Single points, in VASP unless another code is named, on r²SCAN+rVV10 structures that the learned potential PET-MAD searched, at 0 K with static nuclei. One-shot HSE06 is HSE06's energy and levels on r²SCAN+rVV10's orbitals, without self-consistency. r²SCAN+rVV10's bare surface energies, as means over Wulff shapes, against 17 measured on oxides, nearly all by calorimetry on powders: 28% off on average (our mark is 25%), and 7 are too large in size; the changes between them are 79% off (mark 50%), and 37 of 49 go the right way. This missed our marks. The measurements disagree too: monoclinic ZrO2 has 3.45 J/m² by its heat of solution (Radha et al., 2009), and 1.93 by that of adsorbing water (Drazin and Castro, 2015). r²SCAN+rVV10's shifts of the outer atoms, against 18 from diffraction on TiO2, Al2O3, MgO and ZnO: 64% off on average (our mark is 40%), and 12 are too large in size; 16 of 18 have the right sign. This missed our marks. A search with twice the effort, from another seed, found a lower form, by over 0.02 J/m², in 0 of 40 bare films that keep their phase. The largest gain was 0.00 J/m², or 0% of their mean surface energy. The records give the forms so found, but a film with no such start may have missed as much."], "members": [{"member": "HfO2", "note": "A film that we count as having left this phase is 0.49 J/m² lower in r²SCAN+rVV10. Any faces with which it leaves its phase are passed over, so its faces needn't be those that it has at other thicknesses. Its cut leaves two unlike faces.", "r²SCAN+rVV10": 829.5, "r²SCAN": 758.2, "PBEsol": 711.8, "LDA": 789.0, "one-shot HSE06": 715.7, "HSE06": 714.2}, {"member": "ZrO2", "note": "A film that we count as having left this phase is 0.43 J/m² lower in r²SCAN+rVV10. Any faces with which it leaves its phase are passed over, so its faces needn't be those that it has at other thicknesses. Its cut leaves two unlike faces.", "r²SCAN+rVV10": 755.3, "r²SCAN": 686.0, "PBEsol": 654.3, "LDA": 734.1, "one-shot HSE06": 660.8, "HSE06": 660.3}, {"member": "Hf0.5Zr0.5O2", "note": "A film that we count as having left this phase is 0.46 J/m² lower in r²SCAN+rVV10. Any faces with which it leaves its phase are passed over, so its faces needn't be those that it has at other thicknesses. Its cut leaves two unlike faces.", "r²SCAN+rVV10": 789.1, "r²SCAN": 723.3, "PBEsol": 678.1, "LDA": 749.7, "one-shot HSE06": 692.4, "HSE06": 691.1}], "agreement": {"margin": 3.0, "all methods": {"on_each_member's_sign": {"agree": 3, "disagree": 0}, "on_each_pair's_order": {"agree": 3, "disagree": 0}}, "r²SCAN against r²SCAN+rVV10": {"on_each_member's_sign": {"agree": 3, "disagree": 0}, "on_each_pair's_order": {"agree": 3, "disagree": 0}, "mean_difference": -68.8, "mean_absolute_difference_as_percent_of_the_mean_size": 8.7, "mean_absolute_difference_in_changes_between_members_as_percent_of_their_mean_size": 7.4}, "PBEsol against r²SCAN+rVV10": {"on_each_member's_sign": {"agree": 3, "disagree": 0}, "on_each_pair's_order": {"agree": 3, "disagree": 0}, "mean_difference": -110.0, "mean_absolute_difference_as_percent_of_the_mean_size": 13.9, "mean_absolute_difference_in_changes_between_members_as_percent_of_their_mean_size": 22.5}, "LDA against r²SCAN+rVV10": {"on_each_member's_sign": {"agree": 3, "disagree": 0}, "on_each_pair's_order": {"agree": 3, "disagree": 0}, "mean_difference": -33.7, "mean_absolute_difference_as_percent_of_the_mean_size": 4.3, "mean_absolute_difference_in_changes_between_members_as_percent_of_their_mean_size": 26.0}, "one-shot HSE06 against r²SCAN+rVV10": {"on_each_member's_sign": {"agree": 3, "disagree": 0}, "on_each_pair's_order": {"agree": 3, "disagree": 0}, "mean_difference": -102.0, "mean_absolute_difference_as_percent_of_the_mean_size": 12.8, "mean_absolute_difference_in_changes_between_members_as_percent_of_their_mean_size": 26.0}, "HSE06 against r²SCAN+rVV10": {"on_each_member's_sign": {"agree": 3, "disagree": 0}, "on_each_pair's_order": {"agree": 3, "disagree": 0}, "mean_difference": -103.0, "mean_absolute_difference_as_percent_of_the_mean_size": 13.0, "mean_absolute_difference_in_changes_between_members_as_percent_of_their_mean_size": 27.4}}}, {"quantity": "the film's gap, in eV", "methods_and_checks": ["Single points, in VASP unless another code is named, on r²SCAN+rVV10 structures that the learned potential PET-MAD searched, at 0 K with static nuclei. One-shot HSE06 is HSE06's energy and levels on r²SCAN+rVV10's orbitals, without self-consistency. The crystals' ionisation energies in HSE06, one-shot or self-consistent, against 9 from photoemission on oxides and GaN: 7% off on average (our mark is 10%), and 3 are too large in size; the changes between them are 71% off (mark 50%), and 24 of 27 go the right way. This missed our marks. A search with twice the effort, from another seed, found a lower form, by over 0.02 J/m², in 0 of 40 bare films that keep their phase. The largest gain was 0.00 J/m², or 0% of their mean surface energy. The records give the forms so found, but a film with no such start may have missed as much. One-shot gaps are wider than self-consistent ones by 10% in TiO2, 32% in CeO2, and within 5% of them in our other compounds that had both."], "members": [{"member": "HfO2", "note": "A film that we count as having left this phase is 0.49 J/m² lower in r²SCAN+rVV10. Any faces with which it leaves its phase are passed over, so its faces needn't be those that it has at other thicknesses. Its cut leaves two unlike faces.", "r²SCAN+rVV10": 4.3, "one-shot HSE06": 5.5, "HSE06": 5.39}, {"member": "ZrO2", "note": "A film that we count as having left this phase is 0.43 J/m² lower in r²SCAN+rVV10. Any faces with which it leaves its phase are passed over, so its faces needn't be those that it has at other thicknesses. Its cut leaves two unlike faces.", "r²SCAN+rVV10": 3.79, "one-shot HSE06": 4.98, "HSE06": 4.85}, {"member": "Hf0.5Zr0.5O2", "note": "A film that we count as having left this phase is 0.46 J/m² lower in r²SCAN+rVV10. Any faces with which it leaves its phase are passed over, so its faces needn't be those that it has at other thicknesses. Its cut leaves two unlike faces.", "r²SCAN+rVV10": 3.96, "one-shot HSE06": 5.13, "HSE06": 5.03}], "agreement": {"margin": 0.05, "all methods": {"on_each_member's_sign": {"agree": 3, "disagree": 0}, "on_each_pair's_order": {"agree": 3, "disagree": 0}}, "one-shot HSE06 against r²SCAN+rVV10": {"on_each_member's_sign": {"agree": 3, "disagree": 0}, "on_each_pair's_order": {"agree": 3, "disagree": 0}, "mean_difference": 1.19, "mean_absolute_difference_as_percent_of_the_mean_size": 29.5, "mean_absolute_difference_in_changes_between_members_as_percent_of_their_mean_size": 5.9}, "HSE06 against r²SCAN+rVV10": {"on_each_member's_sign": {"agree": 3, "disagree": 0}, "on_each_pair's_order": {"agree": 3, "disagree": 0}, "mean_difference": 1.07, "mean_absolute_difference_as_percent_of_the_mean_size": 26.7, "mean_absolute_difference_in_changes_between_members_as_percent_of_their_mean_size": 5.9}}}, {"quantity": "the crystal's ionisation energy through the film's faces, as their mean, in eV", "methods_and_checks": ["Single points, in VASP unless another code is named, on r²SCAN+rVV10 structures that the learned potential PET-MAD searched, at 0 K with static nuclei. One-shot HSE06 is HSE06's energy and levels on r²SCAN+rVV10's orbitals, without self-consistency. The crystals' ionisation energies in HSE06, one-shot or self-consistent, against 9 from photoemission on oxides and GaN: 7% off on average (our mark is 10%), and 3 are too large in size; the changes between them are 71% off (mark 50%), and 24 of 27 go the right way. This missed our marks. A search with twice the effort, from another seed, found a lower form, by over 0.02 J/m², in 0 of 40 bare films that keep their phase. The largest gain was 0.00 J/m², or 0% of their mean surface energy. The records give the forms so found, but a film with no such start may have missed as much. One-shot gaps are wider than self-consistent ones by 10% in TiO2, 32% in CeO2, and within 5% of them in our other compounds that had both."], "members": [{"member": "HfO2", "note": "A film that we count as having left this phase is 0.49 J/m² lower in r²SCAN+rVV10. Any faces with which it leaves its phase are passed over, so its faces needn't be those that it has at other thicknesses. Its cut leaves two unlike faces.", "r²SCAN+rVV10": 7.86, "one-shot HSE06": 8.62, "HSE06": 8.6}, {"member": "ZrO2", "note": "A film that we count as having left this phase is 0.43 J/m² lower in r²SCAN+rVV10. Any faces with which it leaves its phase are passed over, so its faces needn't be those that it has at other thicknesses. Its cut leaves two unlike faces.", "r²SCAN+rVV10": 7.72, "one-shot HSE06": 8.48, "HSE06": 8.47}, {"member": "Hf0.5Zr0.5O2", "note": "A film that we count as having left this phase is 0.46 J/m² lower in r²SCAN+rVV10. Any faces with which it leaves its phase are passed over, so its faces needn't be those that it has at other thicknesses. Its cut leaves two unlike faces.", "r²SCAN+rVV10": 7.96, "one-shot HSE06": 8.72, "HSE06": 8.72}], "agreement": {"margin": 0.05, "all methods": {"on_each_member's_sign": {"agree": 3, "disagree": 0}, "on_each_pair's_order": {"agree": 3, "disagree": 0}}, "one-shot HSE06 against r²SCAN+rVV10": {"on_each_member's_sign": {"agree": 3, "disagree": 0}, "on_each_pair's_order": {"agree": 3, "disagree": 0}, "mean_difference": 0.76, "mean_absolute_difference_as_percent_of_the_mean_size": 9.7, "mean_absolute_difference_in_changes_between_members_as_percent_of_their_mean_size": 0.0}, "HSE06 against r²SCAN+rVV10": {"on_each_member's_sign": {"agree": 3, "disagree": 0}, "on_each_pair's_order": {"agree": 3, "disagree": 0}, "mean_difference": 0.75, "mean_absolute_difference_as_percent_of_the_mean_size": 9.6, "mean_absolute_difference_in_changes_between_members_as_percent_of_their_mean_size": 8.3}}}, {"quantity": "the mean surface stress, in N/m", "methods_and_checks": ["Single points, in VASP unless another code is named, on r²SCAN+rVV10 structures that the learned potential PET-MAD searched, at 0 K with static nuclei. One-shot HSE06 is HSE06's energy and levels on r²SCAN+rVV10's orbitals, without self-consistency. It hasn't been checked against measurements. A search with twice the effort, from another seed, found a lower form, by over 0.02 J/m², in 0 of 40 bare films that keep their phase. The largest gain was 0.00 J/m², or 0% of their mean surface energy. The records give the forms so found, but a film with no such start may have missed as much."], "members": [{"member": "HfO2", "note": "A film that we count as having left this phase is 0.49 J/m² lower in r²SCAN+rVV10. Any faces with which it leaves its phase are passed over, so its faces needn't be those that it has at other thicknesses. Its cut leaves two unlike faces.", "r²SCAN+rVV10": 1.3}, {"member": "ZrO2", "note": "A film that we count as having left this phase is 0.43 J/m² lower in r²SCAN+rVV10. Any faces with which it leaves its phase are passed over, so its faces needn't be those that it has at other thicknesses. Its cut leaves two unlike faces.", "r²SCAN+rVV10": 1.86}, {"member": "Hf0.5Zr0.5O2", "note": "A film that we count as having left this phase is 0.46 J/m² lower in r²SCAN+rVV10. Any faces with which it leaves its phase are passed over, so its faces needn't be those that it has at other thicknesses. Its cut leaves two unlike faces.", "r²SCAN+rVV10": 1.09}]}]}